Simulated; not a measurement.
{"what": "The passage of one Ca atom through monolayer 1H-TaS₂ with no defect.", "series": ["Metals through monolayer 1H-TaS₂ with no defect (the metal changes)", "Ca through openings in monolayer 1H-TaS₂ (the opening changes)", "Ca through sheets with no defect (the sheet changes)"], "method": "Plane-wave PAW DFT in our DFT code, with a smooth cutoff about 330 eV, Gaussian smearing of 0.1 eV, a dipole correction and a search for lower electronic states at each minimum and top. Structures, and every value that names no other method, are from rev-vdW-DF2 on a shifted 2×2 k-mesh, at its own lattice constant. The values of r²SCAN+rVV10, RPBE are single points at those structures, and not their own minima or saddles. RPBE has no dispersion. In our tests r²SCAN+rVV10 made cells of this sheet magnetic with no guest, which is probably false and makes that method's values noisy. Each value under energies includes the change that rev-vdW-DF2 gave on a shifted 4×4 k-mesh. The periodic cell is neutral, with one guest, and the sheet free-standing, with no substrate, metal film or field. Energies are static, with no zero-point or thermal terms, and with collinear spin and no spin–orbit coupling.", "search": "The learned potential PET-MAD-S 1.6 proposed the structures: it dropped the atom on up to ten spots of each face (or of one, where they're alike) and put it at 16 random places in the sheet, all within 2.5 Å of the cell's middle, and relaxed 10 ways through, of which 1 had its minima relaxed in DFT. The minima and tops given here were then relaxed in rev-vdW-DF2, with every atom free and the cell fixed, the tops by a climbing elastic band. The atom was also dropped on any of the usual sites that those lacked in rev-vdW-DF2 itself. The path is the lowest over all those hops, which may be joined through copies by symmetry. Hops that looked far lower than the highest weren't climbed. No path was tried on which the atom stays behind in place of one of the sheet's, so a lower route may exist. The landings and the path were chosen on the coarser k-mesh. In choosing the deepest minimum, one more within 0.15 eV of the lowest was also compared on the finer one.", "lab_check": "The barriers are unchecked, as we found no measured one for a metal's passage through a known opening. Against related measurements, mostly on supported sheets or bulk crystals, r²SCAN+rVV10 missed two of our marks. Taking a top under the free atom's energy plus 0.3 eV as passable, it gave 4 of 5 reported outcomes (3 of them inferred with DFT's help), but not the only one that was blocked, Au at bilayer silica. For K on graphene it gave a binding 46% (0.46 eV) stronger, and a height just over 7% lower, than those on graphite, against marks of 25% and 7%. It met our marks on 6 bond lengths in graphene's holes (1.2% off on average; 4 are EXAFS fits of N-doped carbon powders) and on adatoms' sites and magnetism (5 of 6 right, but not Co's site).", "known_errors": "The search can miss a lower path or minimum. A second one, with other random starts and twice the effort, moved 5 of 58 random cases' barriers by over 0.1 eV: one down by 0.4 eV (53%), and four up by 8 to 14%. Another learned potential led DFT to a barrier over 0.1 eV lower in 2 of 27 (by 4 to 5%), and to such a deeper minimum in 1 of 28 (by 7% of its binding). Cells about twice as large moved 10 barriers by 0.05 eV on average (1.5% of their mean, but 45% of the smallest), and their binding energies by up to 7%, though the cases that depend most on the k-mesh weren't among them. In 4 cases VASP, on the same structures, differed by up to 0.02 eV in the barrier (at most 8%) and up to 0.13 eV in the binding energy (29% of that one).", "definitions": "A minimum counts if the guest has pulled none of the sheet's atoms from its place, or else only where no other was found. A landing is the lowest such one that an atom dropped from that side relaxed into, which can lie within the sheet, or at which the proposed paths stopped at over 2.1 Å from the middle on that side, if the way from there has the same top. A barrier is the path's top over that landing, so it leaves out the energy to get away again afterwards. The binding energy is the free atom's and the empty sheet's, less that of the deepest minimum that counts, which needn't lie on the path. A height is over the sheet's middle plane, as that lies about the atom. The solid metal is fcc Ca.", "empty_sheet": {"cell": "Ta16S32", "unstrained_lattice_constant_A": 3.325, "faces_are_alike": true, "widest_straight_channel_radius_to_the_nuclei_A": 1.92, "cell_moment_muB": {"rev-vdW-DF2": 0.0, "r²SCAN+rVV10": 0.02, "RPBE": 0.05}, "work_function_of_the_upper_face_eV": 6.12}, "free_atom_moment_muB": {"rev-vdW-DF2": 0.0, "r²SCAN+rVV10": 0.0, "RPBE": 0.0}, "energies": {"barrier_from_above_eV": {"rev-vdW-DF2": 5.25, "r²SCAN+rVV10": 5.49, "RPBE": 5.23}, "binding_energy_eV": {"rev-vdW-DF2": 4.81, "r²SCAN+rVV10": 4.99, "RPBE": 4.18}, "top_over_the_free_atom_eV": {"rev-vdW-DF2": 0.44, "r²SCAN+rVV10": 0.5, "RPBE": 1.05}, "deepest_minimum_over_the_solid_metal_eV": {"rev-vdW-DF2": -2.94}, "top_over_the_solid_metal_eV": {"rev-vdW-DF2": 2.31}}, "agreement": {"barrier_from_above": "The 3 functionals span 0.26 eV (5% of rev-vdW-DF2's value), and agree on the sign.", "binding_energy": "The 3 functionals span 0.81 eV (17% of rev-vdW-DF2's value), and agree on the sign.", "top_over_the_free_atom": "The 3 functionals span 0.61 eV (139% of rev-vdW-DF2's value), and agree on the sign."}, "rates": {"about": "log₁₀ of the passages a second of an atom at the upper landing, by Arrhenius's law with an assumed, and not calculated, attempt frequency of 10¹³ per second. It leaves out getting away on the far side, and the atom's leaving by easier ways.", "at_100_C": {"rev-vdW-DF2": -57.9, "r²SCAN+rVV10": -61.1, "RPBE": -57.6, "spread_in_decades": 3.5}, "at_400_C": {"rev-vdW-DF2": -26.3, "r²SCAN+rVV10": -28.1, "RPBE": -26.2, "spread_in_decades": 1.9}}, "landing_from_above": {"height_A": 3.17, "nearest_neighbours_A": {"S": [2.57, 2.57, 2.57]}, "guest_hirshfeld_moment_muB": 0.0, "guest_bader_charge_e": 1.46, "largest_move_of_a_sheet_atom_A": 0.08, "cell_moment_muB": {"rev-vdW-DF2": 0.0, "r²SCAN+rVV10": 0.19, "RPBE": 0.0}, "work_function_of_the_upper_face_eV": 4.55}, "top_of_the_path": {"height_A": -0.4, "nearest_neighbours_A": {"S": [2.55, 2.57, 2.58, 2.64, 2.67], "Ta": [3.14, 3.28, 3.29, 3.38, 3.62]}, "guest_hirshfeld_moment_muB": 0.0, "guest_bader_charge_e": 1.33, "sheet_bonds_opened": ["S–Ta from 2.48 to 4.60 Å", "S–Ta from 2.48 to 4.33 Å", "S–Ta from 2.48 to 5.57 Å", "S–Ta from 2.47 to 4.80 Å", "S–Ta from 2.48 to 3.55 Å"], "sheet_bonds_made": ["S–Ta from 5.31 to 2.60 Å", "S–Ta from 4.15 to 2.45 Å"], "largest_move_of_a_sheet_atom_A": 2.75, "cell_moment_muB": {"rev-vdW-DF2": 0.0, "r²SCAN+rVV10": 0.04, "RPBE": 0.0}, "work_function_of_the_upper_face_eV": 5.69, "energy_of_bending_the_sheet_alone_eV": 5.96}, "path": {"about": "From above to below, in rev-vdW-DF2, without the finer mesh. Energies count from the landing from above, and the images' include the smearing's entropy.", "steps": [{"minimum_eV": 0.0, "height_A": 3.17, "nearest_neighbours_A": {"S": [2.57, 2.57, 2.57]}}, {"hop": "not climbed, as it looked far lower than the highest"}, {"minimum_eV": 0.11, "height_A": 3.32, "nearest_neighbours_A": {"S": [2.62, 2.62, 2.63], "Ta": [3.35]}}, {"hop": "climbed", "top_eV": 4.96, "images_height_A": [3.32, 3.26, 3.17, 3.14, 3.12, 3.13, 2.97, 2.37, 2.18], "images_eV": [0.11, 0.24, 0.19, 3.16, 3.86, 4.59, 4.83, 4.96, 4.56], "images_cell_moment_muB": [0, 0, 0, 0, 0, 0, 0, 0, 0]}, {"minimum_eV": 4.57, "height_A": 2.18, "nearest_neighbours_A": {"S": [2.66, 2.68, 2.73, 2.85], "Ta": [3.48]}}, {"hop": "climbed", "top_eV": 5.31, "images_height_A": [2.18, 1.2, 0.49, -0.4, -1.33, -2.75, -3.36, -3.32, -3.17], "images_eV": [4.56, 4.86, 4.92, 5.31, 4.89, 3.92, 2.15, 0.17, 0.0], "images_cell_moment_muB": [0, 0, 0, 0, 0, 0, 0, 0, 0]}, {"minimum_eV": 0.0, "height_A": -3.17, "nearest_neighbours_A": {"S": [2.57, 2.57, 2.57]}}]}, "structures": {"about": "Cartesian positions in Å, from rev-vdW-DF2, of the guest and of 24 of the sheet's atoms about its way.", "cell": [[13.302, 0.0, 0.0], [-6.651, 11.52, 0.0], [0.0, 0.0, 17.0]], "empty": ["Ta 0.00 1.92 0.00", "S 1.66 0.96 1.57", "S 1.66 0.96 -1.57", "Ta -1.66 4.79 0.00", "S 0.00 3.84 1.57", "S 0.00 3.84 -1.57", "Ta 1.66 -0.96 0.00", "S 3.32 -1.92 1.56", "S 3.32 -1.92 -1.56", "Ta 3.31 1.92 0.00", "Ta 1.65 4.79 0.00", "S 3.32 3.84 1.56", "S 3.32 3.84 -1.56", "S -4.99 0.96 -1.57", "S -3.33 -1.92 1.57", "S -3.33 -1.92 -1.57", "Ta -3.33 1.92 0.00", "S -1.66 0.96 1.57", "S -1.66 0.96 -1.57", "S -3.32 3.84 1.57", "S -3.32 3.84 -1.57", "Ta -1.67 -0.96 0.00", "S 0.00 -1.92 1.57", "S 0.00 -1.92 -1.57"], "landing_from_above": ["Ca 0.00 0.01 3.19", "Ta 0.00 1.98 0.00", "S 1.73 0.99 1.56", "S 1.66 0.95 -1.51", "Ta -1.66 4.77 0.00", "S 0.00 3.85 1.60", "S 0.00 3.85 -1.57", "Ta 1.70 -0.99 0.00", "S 3.34 -1.92 1.60", "S 3.33 -1.92 -1.57", "Ta 3.37 1.96 -0.03", "Ta 1.66 4.77 0.00", "S 3.34 3.85 1.56", "S 3.32 3.86 -1.58", "S -5.00 0.95 -1.57", "S -3.34 -1.92 1.60", "S -3.33 -1.92 -1.57", "Ta -3.37 1.96 -0.03", "S -1.73 0.99 1.56", "S -1.66 0.95 -1.51", "S -3.34 3.85 1.56", "S -3.32 3.86 -1.58", "Ta -1.70 -0.99 0.00", "S 0.00 -1.99 1.58", "S 0.00 -1.92 -1.52"], "top_of_the_path": ["Ca -0.44 2.05 -0.29", "Ta 2.24 1.86 1.59", "S 1.56 0.11 2.86", "S 1.86 0.94 -0.61", "Ta -1.86 5.02 -0.44", "S 0.54 3.51 1.71", "S -0.01 4.16 -1.70", "Ta 1.64 -1.16 0.63", "S 3.49 -2.11 1.78", "S 3.12 -1.79 -1.34", "Ta 3.81 2.30 -0.77", "Ta 1.73 4.94 -0.13", "S 3.49 3.94 1.28", "S 3.29 4.22 -1.97", "S -5.18 0.91 -1.71", "S -3.52 -1.99 1.55", "S -3.47 -1.94 -1.57", "Ta -3.58 1.86 -0.18", "S -1.97 0.87 1.52", "S -2.07 0.75 -1.77", "S -3.19 3.82 1.27", "S -3.41 3.79 -1.82", "Ta -1.91 -0.98 0.04", "S -0.31 -2.03 1.75", "S 0.04 -1.72 -1.28"]}, "run_times": ["relaxation with rev-vdW-DF2 in our DFT code (3 atoms): 9 s on 8 vCPUs (AMD EPYC).", "starting structures, relaxed by the learned potential PET-MAD-S 1.6 (48 atoms): 29 s on 4 vCPUs (AMD EPYC).", "rev-vdW-DF2 relaxations in our DFT code, with searches for lower electronic states, 9 runs (48 to 49 atoms): 63 to 280 s each on 16 vCPUs (AMD EPYC).", "a search for resting places and paths, by the learned potential PET-MAD-S 1.6 (49 atoms): 702 s on 8 vCPUs (AMD EPYC).", "rev-vdW-DF2 climbing elastic band in our DFT code, with a search for lower electronic states at its top, 2 runs (49 atoms): 456 to 469 s each on 16 vCPUs (AMD EPYC).", "single points in our DFT code, with searches for lower electronic states, by rev-vdW-DF2, r²SCAN+rVV10, RPBE, 5 runs (1 to 49 atoms): 41 to 1,773 s each on 16 vCPUs (AMD EPYC, AMD EPYC 9755).", "single points in our DFT code, with searches for lower electronic states, by rev-vdW-DF2 (48 atoms): 167 s on 16 vCPUs (AMD EPYC).", "rev-vdW-DF2 relaxation of the solid metal in our DFT code (1 atoms): 17 s on 8 vCPUs (AMD EPYC)."]}